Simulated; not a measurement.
{"formula": "Hf2NiCu3In2", "space_group": "P3m1", "property": "Bader charges", "method": {"name": "r²SCAN, with Bader's analysis of the density", "program": "our DFT code", "known_error": "In our tests on over 100 crystals, our DFT code's and VASP's mean charges of an element differed by 0.01 e in the median, and by about 0.3 e at most, in perchlorates, where our DFT code's match a calculation with all the electrons."}, "notes": ["Sites are numbered by element in the order of the structure's list, and are given only where an element's atoms differ by 0.05 e or more.", "A Bader charge is not an oxidation state: in a salt it's usually smaller, and in an alloy it also counts how the atoms share the space.", "Our own script averages the atoms' charges, and gives any maximum of the density on a bond between two like atoms of a non-metal or metalloid to those atoms.", "Electrons between the atoms, as in an electride, count as an atom's unless the density has a maximum there.", "The values leave out spin–orbit coupling."], "values": {"mean_charges_e": {"Hf": 1.57, "Ni": -0.92, "Cu": -0.72, "In": -0.03}, "charges_of_unlike_sites_e": {"Cu1": -0.72, "Cu2": -0.7, "Cu3": -0.76, "In1": 0.05, "In2": -0.11}, "mean_basin_volumes_Å3": {"Hf": 14.8, "Ni": 15.6, "Cu": 15.3, "In": 19.2}}, "structure": {"cell": {"a": 4.347, "c": 7.925}, "sites": [["Hf", "1a", 0, 0, 0], ["Hf", "1b", "1/3", "2/3", 0.4926], ["Ni", "1a", 0, 0, 0.3333], ["Cu", "1a", 0, 0, 0.6477], ["Cu", "1b", "1/3", "2/3", 0.1535], ["Cu", "1b", "1/3", "2/3", 0.845], ["In", "1c", "2/3", "1/3", 0.253], ["In", "1c", "2/3", "1/3", 0.7522]], "relaxed_in": "r²SCAN", "starting_structure": "a calculated one from the Open Quantum Materials Database"}, "ground_state": {"method": "r²SCAN", "program": "our DFT code", "energy_above_hull_meV_per_atom": 17, "magnetic_order": "none"}, "run_times": {"this_property": ["Our DFT code, r²SCAN single point with Bader charges (8 atoms, 972 k-points): 88 s on 4 vCPUs (AMD EPYC)."]}}